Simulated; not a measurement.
{"step": "Ir(Me-amd)* + H* → Ir* + HMe-amd*", "abbreviations": {"HMe-amd": "N,N'-dimethylacetamidine, C4H10N2", "Me-amd": "N,N'-dimethylacetamidinate, C4H9N2"}, "face": "IrAl(110)", "about": "Part of a network of reactions for the thermal atomic layer deposition of IrAl on itself. The slab was cut from the crystal at rev-vdW-DF2's lattice (a = 3.006 Å), and is 6.5 Å thick, with its lowest 50% of atoms held and Al and Ir outermost. In rev-vdW-DF2 it had the lowest surface energy, by only 1 to 3%, of 8 endings of 5 low-index faces that aren't polar, each in its smallest cell, at chemical potentials midway between those of the film's equilibria with its two neighbouring solids. In rev-vdW-DF2's tests of this slab with Cl, CO and an adatom, a finer k-mesh than the energies' moved an energy of adsorption by up to 0.04 eV (2.2%), a wider cell (where the site was the same) by 0.02 eV (1.0%), and more held layers by 0.08 eV (4.1%), where the percentages are of those energies' mean size.", "method": "Plane-wave PAW DFT in our DFT code. rev-vdW-DF2 made the structures and vibrations, from starts that learned potentials proposed, and r²SCAN+rVV10, optB88-vdW and RPBE are single points on those structures. optB88-vdW is close kin to rev-vdW-DF2, so their agreement shows little, and RPBE has no dispersion, so it binds large fragments too weakly. A star marks what is adsorbed. Each fragment is alone in its cell on a clean face, where a film that grows is crowded and rough. Energies are electronic, with no zero-point energy unless they say so. The slab is Al32Ir32, with its lowest 32 atoms held, in a cell of 1.02 nm² by 25 Å, with a dipole correction. Its k-mesh is 2×2 shifted for structures and 3×3 for energies, which are extrapolated from a Gaussian smearing of 0.2 eV. Each energy had a search for lower electronic states. rev-vdW-DF2's also tested for a magnet, and the other methods have spin only where it found one. Wavenumbers are with the slab held still, so by the reduced mass the stretch of a bond to one of its atoms is too low, by up to about half where that atom is much the lighter. Reactants and products are each at their lowest found, and apart, from runs that aren't among those timed here. Atoms count as bonded within 1.22 times the sum of their covalent radii plus 0.1 Å, and hollows of different stacking aren't told apart.", "search": "The learned potential PET-MAD began 64 scans, and refined the lowest, which it also tried at 24 other places. Another learned potential climbed from 32 copies of the lowest tops. DFT tried 2 of the lowest paths, and a lower one may exist. Moves between sites and conformers are taken to be faster than the step. One calculator jumped between all these structures, which is the likely cause of any warning on its trajectory's energy.", "known_errors": ["Against 15 barriers of small molecules on Ru, Rh, Ir and NiAl, derived from measurements (three are those of functionals that match molecular beams, one of them RPBE), the mean absolute error was 0.41 eV (46% of the mean size) in rev-vdW-DF2, 0.50 (55%) in r²SCAN+rVV10, 0.35 (39%) in optB88-vdW and 0.16 (18%) in RPBE. On average rev-vdW-DF2 put the 7 from the gas 0.56 eV (77%) too low, the 5 splittings on the surface 0.29 eV (31%) too low and the 3 recombinations 0.28 eV (22%) too high. In rev-vdW-DF2, 29 differences between them of over 0.2 eV (0.87 on average) were 58% off, and 86% had the right sign. So rev-vdW-DF2 missed our pass mark (0.2 eV and 25%, with differences under 50% off and 85% right in sign). RPBE met it. Trends between faces are barely tested. No measured case had a halogen, a precursor or a large ligand, or was on Mo or a silicide.", "In all 26 whole reactions that were checked against tabulated enthalpies (of metal halides, carbonyls and RuO₄), all four methods put the way from the gaseous precursor to the film too far uphill, by a mean 1.6 to 1.9 eV a molecule (47% to 57% of the mean size). Their spread doesn't show this error, and how it's shared among the steps is unknown.", "A random 162 steps were searched again on PET-MAD alone, about three times as hard and from another seed. In rev-vdW-DF2 its top was over 0.1 eV lower (about 14% of a typical barrier) in 24, and that much higher in 11. Only 10 of the lower ones were converged saddles that lead to the products, and those were at most 0.5 eV lower.", "As a test of the program alone, VASP made r²SCAN+rVV10 single points on the same structures for 1099 steps of smaller fragments without spin. Its barriers differed from our DFT code's by a mean 0.004 eV (0.6% of their mean size), and by at most 0.03."], "outcome": "The top is a saddle that was converged on DFT's forces, with a negative curvature along its mode. DFT relaxations from its two sides gave the structures before and after it. Those could stop at 0.05 eV/Å, so either may be a shelf and no true minimum.", "top_above_the_reactants_eV": {"rev-vdW-DF2": 1.33, "r²SCAN+rVV10": 1.51, "optB88-vdW": 1.24, "RPBE": 1.69, "range": "0.45 eV, 31% of their mean size (0.27 eV without RPBE)"}, "reaction_energy_eV": {"rev-vdW-DF2": 0.6, "r²SCAN+rVV10": 0.72, "optB88-vdW": 0.56, "RPBE": 1.28, "range": "0.72 eV, 91% of their mean size (0.16 eV without RPBE)", "signs": "agree"}, "rates": {"about": "By transition-state theory, at kT/h over the highest in free energy of the top and the two sides, with no tunnelling, diffusion or count of equivalent paths. Where two fragments meet, a constant is per site, and is to be multiplied by both coverages. The adsorbate's atoms vibrate harmonically on a rigid slab, with imaginary modes and those under 50 cm⁻¹ raised to that, which understates the entropy of what is loosely bound.", "°C": [200, 300, 400], "forward": {"rev-vdW-DF2_zero_point_change_to_the_top_eV": -0.02, "rev-vdW-DF2_prefactor_over_the_top_at_300_°C_per_s": "8.9e+10", "log10_rate_constant_per_s": {"rev-vdW-DF2": [-2.9, -0.5, 1.2], "r²SCAN+rVV10": [-4.9, -2.2, -0.2], "optB88-vdW": [-2.0, 0.2, 1.8], "RPBE": [-6.7, -3.7, -1.5], "range": [4.7, 3.9, 3.3], "range_without_RPBE": [2.9, 2.4, 2.0]}}, "backward": {"rev-vdW-DF2_zero_point_change_to_the_top_eV": -0.2, "rev-vdW-DF2_prefactor_over_the_top_at_300_°C_per_s": "1.4e+14", "log10_rate_constant_per_s": {"rev-vdW-DF2": [8.4, 9.5, 10.3], "r²SCAN+rVV10": [7.7, 8.9, 9.8], "optB88-vdW": [8.9, 9.9, 10.6], "RPBE": [11.9, 12.4, 12.7], "range": [4.2, 3.5, 2.9], "range_without_RPBE": [1.2, 1.0, 0.8]}}}, "in_rev-vdW-DF2": {"apart": {"Ir(Me-amd)*": "Ir to 2 Al and 2 Ir", "H*": "H to 1 Ir", "Ir*": "Ir to 2 Al and 2 Ir", "HMe-amd*": "N to 1 Al and 1 Ir; C to 1 Ir; N to 1 Al"}, "along_the_path": {"before": {"eV_against_the_top_on_the_structures_mesh": -0.44, "parting_Ir1–N6_Å": 2.0, "forming_N6–H17_Å": 3.1, "bonded": "Ir to 2 Al and 2 Ir; N to 1 Al; H to 1 Ir"}, "top": {"eV_against_the_top_on_the_structures_mesh": 0.0, "parting_Ir1–N6_Å": 2.2, "forming_N6–H17_Å": 1.5, "bonded": "Ir to 2 Al and 2 Ir; N to 1 Al; H to 1 Ir"}, "after": {"eV_against_the_top_on_the_structures_mesh": -0.52, "parting_Ir1–N6_Å": 3.66, "forming_N6–H17_Å": 1.04, "bonded": "Ir to 2 Al and 2 Ir; N to 1 Al"}}, "at_the_top": {"bonds_to_the_slab_Å": {"Ir1–Al(s)": [2.31, 2.44], "Ir1–Ir(s)": [2.59, 2.9], "N12–Al(s)": [2.03], "H17–Ir(s)": [1.77]}, "own_bonds_Å": {"Ir1–N6": 2.2, "C2–N6": 1.47, "N6–C7": 1.38, "C7–C8": 1.51, "C7–N12": 1.32, "N12–C13": 1.47}, "bader_charge_e": -1.29, "bader_charges_e": {"Ir1": -0.9, "C2": 0.3, "N6": -0.99, "C7": 0.98, "C8": 0.01, "N12": -1.3, "C13": 0.3}, "work_function_eV": {"clean": 5.22, "with_it": 3.71}, "d_band_centre_of_the_bonded_atoms_when_clean_eV": -1.69, "largest_move_of_a_slab_atom_Å": 0.51, "wavenumbers_cm-1": "686i 53 70 89 98 116 130 138 151 194 201 205 212 285 331 390 410 516 575 613 791 877 930 986 1006 1023 1075 1089 1100 1114 1131 1296 1344 1379 1396 1412 1423 1425 1433 1444 1448 1492 2903 2905 2947 2967 2971 2982 2983 2999 3068", "structure_Å": "Ir1 0.00 0.00 1.53; C2 -2.35 0.42 3.35; H3 -2.63 1.22 2.65; H4 -3.24 0.11 3.91; H5 -1.60 0.83 4.05; N6 -1.82 -0.70 2.54; C7 -1.81 -1.94 3.14; C8 -1.51 -2.03 4.62; H9 -2.38 -2.38 5.19; H10 -0.70 -2.76 4.79; H11 -1.19 -1.06 5.02; N12 -2.05 -3.04 2.44; C13 -1.95 -4.32 3.15; H14 -2.19 -5.13 2.44; H15 -0.93 -4.51 3.51; H16 -2.65 -4.37 3.99; H17 -2.72 -0.87 1.35; Al(s) 0.95 1.71 0.07; Al(s) -1.00 -1.03 -0.28; Ir(s) -1.72 1.55 -0.20; Ir(s) 1.74 -0.92 -0.16; Al(s) -2.58 -3.26 0.50; Ir(s) -3.53 -0.91 -0.22"}}, "run_times": ["a search for a fragment's poses with the learned potential PET-MAD (80 atoms): 795 s on 16 vCPUs (Intel Xeon).", "a search for a step's saddles with the learned potential PET-MAD (81 atoms): 2,685 s on 16 vCPUs (AMD EPYC).", "rev-vdW-DF2 search for a saddle and its ends in our DFT code, with the learned potential PET-MAD choosing the steps (81 atoms): 569 s on 16 vCPUs (AMD EPYC).", "rev-vdW-DF2 relaxation of a slab in our DFT code (64 atoms): 18 s on 16 vCPUs (AMD EPYC).", "rev-vdW-DF2 single point on a slab in our DFT code, with a search for lower electronic states, 3 runs (64 to 81 atoms): 13 to 213 s each on 16 vCPUs (AMD EPYC).", "r²SCAN+rVV10 single point on a slab in our DFT code, with a search for lower electronic states, 2 runs (64 to 81 atoms): 79 to 103 s each on 16 vCPUs (AMD EPYC).", "optB88-vdW single point on a slab in our DFT code, with a search for lower electronic states, 2 runs (64 to 81 atoms): 30 to 56 s each on 16 vCPUs (AMD EPYC, Intel Xeon).", "RPBE single point on a slab in our DFT code, with a search for lower electronic states, 2 runs (64 to 81 atoms): 19 to 100 s each on 16 vCPUs (AMD EPYC, Intel Xeon).", "searches for saddles and their ends with a learned potential, and not DFT (81 atoms): 7 s on one shared H100.", "rev-vdW-DF2 force constants of an adsorbate by finite differences in our DFT code, 3 runs (81 atoms): 392 to 899 s each on 16 vCPUs (AMD EPYC, Intel Xeon)."]}